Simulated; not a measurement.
{"title": "Dissociative adsorption, on bare anatase TiO₂(101): MgCp₂ dissociates at its bond to Cp", "sort": "dissociative adsorption", "process": "Steps of this sort occur in chemical vapour and atomic layer deposition. These molecules and this surface are one of many combinations that were calculated for comparison, and need not be a working process.", "equation": "MgCp₂ → Mg(C₅H₅)* + C₅H₅*", "notation": "A star marks what is bound to the surface. Cp is cyclopentadienyl.", "surface": "bare anatase TiO₂(101)", "molecules": ["MgCp₂, bis(cyclopentadienyl)magnesium"], "series": [{"series": "on several surfaces: MgCp₂ dissociates at its bond to Cp", "what_changes": "the surface", "here": "bare anatase TiO₂(101)"}], "method": {"slab": "The slab was cut from the bulk crystal, with 4 corrugated layers, of which the lowest is held. Its back is bare and relaxed. The cell has r²SCAN+rVV10's own lattice constants. For this record DFT relaxed all but the 36 held atoms of the slab's 144 (Ti₄₈O₉₆), in a periodic cell of 11.33 by 10.25 Å at 90° (1.16 nm²) that is 30 Å high. Any DFT that went into making the slab beforehand, as for its lattice constants, was done in our DFT code, another plane-wave PAW code.", "dft": "Plane-wave PAW DFT in VASP 6.6.1, with a cutoff of 500 eV, the Γ point alone, Gaussian smearing of 0.01 eV and a dipole correction. Each gas is one molecule in a box, at the same cutoff. The PAW datasets are VASP's C_GW_new, H_GW, Mg, O_GW_new and Ti_sv_GW, whose projectors are applied in real space on slabs. Structures were converged on r²SCAN+rVV10's own forces, to 0.03 eV/Å unless a doubt says otherwise, by our optimiser, in which a learned potential only chooses the next point. Each energy is then a single point from a fresh start, with its total moment held at a whole number. Where a closed shell on a slab had orbitals that polarise easily, or a narrow gap, a start with opposed moments was tried too, and a triplet if that won, if the gap was narrow or, in r²SCAN+rVV10, if one atom had filled and empty levels close together. A molecule with a small gap was tried at other total moments. Other methods began from r²SCAN+rVV10's moments, and on a slab kept an open shell's total. The lowest state is given, and that search can miss a lower one. The values in HSE06-D3(BJ), rev-vdW-DF2 and RPBE are such single points on r²SCAN+rVV10's structures, and not those methods' own minima or saddles. RPBE has no dispersion term, so can put a state that dispersion binds, as it does a large adsorbed molecule, far too high. Short launches in RPBE start each run, seed its spins, and print the charges of r²SCAN+rVV10's orbitals, which they then hold still. Their energies and forces, of which VASP can warn, aren't used.", "search": "Paths were searched with the potential PET-MAD (PET-MAD-S 1.6, learned from r²SCAN without spin), with D3(BJ) added. From 10 choices of reacting atoms it relaxed 212 poses with the bonds half made, tried to climb from 34 of them to saddles, and drove the bonds from 20 other starts, and found 13 paths, repeats included. The choices were of these sorts: with the molecule's Mg brought to an O atom bonded to two Ti, and its C to a Ti atom bonded to five O, across the bond between those; with the molecule's Mg brought to an O atom bonded to two Ti, and its C to a Ti atom bonded to five O; with the molecule's Mg brought to an O atom bonded to three Ti, and its C to a Ti atom bonded to five O, across the bond between those; with the molecule's Mg brought to an O atom bonded to three Ti, and its C to a Ti atom bonded to five O. A second learned potential made 163 further searches for saddles and relaxed 200 poses of the adsorbed gas. 6 of the lowest paths were then tried in DFT. A path, or another reaction altogether, may exist."}, "known_errors": ["This sort of step missed our check against measurements. Against 2 measured activation energies of water's and methanol's sticking on Si(001), with zero-point terms added, r²SCAN+rVV10 was off by 0.45 eV on average (123% of their mean size), and too low in each. On the same structures the error was 0.27 eV (74%) in HSE06-D3(BJ), 0.33 eV (92%) in rev-vdW-DF2, 0.15 eV (40%) in RPBE. An apparent activation energy of sticking is only a rough measure of the saddle's energy from the gas. No precursor was checked. These checks, and any counts of repeated searches, are from calculations in our DFT code, another code. On our DFT code's structures for 81 cases, VASP's barriers and energies differed from that code's by a mean 0.016 eV in r²SCAN+rVV10 (1.4% of their mean size), by 0.009 eV or less in HSE06-D3(BJ) and RPBE (under 1%), and by 0.031 eV in rev-vdW-DF2 (3%). In the 38 quickest of 64 cases that were repeated whole, r²SCAN+rVV10's values differed by a median 0.013 eV (1%). But three of those searches ended with another path or site, and had values up to fourfold, or 1.5 eV, apart.", "In 97 random steps of this kind, searched with one potential, a second search with twice the tries found a path more than 0.1 eV lower, or one with no barrier, in 16, where barriers averaged 0.9 eV. Three slower ones hadn't ended, and neither search can find a mechanism that wasn't among its routes.", "In our DFT code, a finer k-mesh moved barriers and reaction energies by under 0.01 eV on average (under 1%), and by 0.17 eV at most.", "Energies are electronic ones, extrapolated to no smearing, with no zero-point, thermal or entropy terms and no spin–orbit coupling. They hold for this slab and coverage, and the slab's size wasn't varied for this case."], "doubts": ["Some of these results are doubtful; see the notes after them."], "reacting_bonds": {"where_the_product's_search_began": "with the molecule's Mg brought to an O atom bonded to two Ti, and its C to a Ti atom bonded to five O, across the bond between those", "bonds_to_form": ["Mg145–O139", "C156–Ti133"], "bonds_to_break": ["Mg145–C156", "Mg145–C157", "Mg145–C158", "Mg145–C159", "Mg145–C160"], "bonds_free_to_break_or_stay": ["O139–Ti133"]}, "outcome": "No path for this step was found, so the barrier is unknown. One search ended thus: “The search hadn't ended after 125 DFT calculations.” The surface after the step is the product that the potential put first, relaxed by DFT. The lowest product found is another.", "values": [{"quantity": "barrier", "definition": "No path was found.", "eV": null}, {"quantity": "adsorption energy", "definition": "The energy of the adsorbed complex less that of the reactants apart. It's negative where the gas binds, before it reacts. In that state a ligand has slipped on its centre (Mg145–C147, Mg145–C148 and Mg145–C149 parted). Only places near the reacting sites were searched.", "eV": {"r²SCAN+rVV10": -1.27, "HSE06-D3(BJ)": -1.48, "rev-vdW-DF2": -1.07, "RPBE": 0.5}, "agreement": "The slab's 3 methods with dispersion agree on the sign, and span 0.41 eV, or 32% of r²SCAN+rVV10's value. RPBE, without dispersion, has the opposite sign to r²SCAN+rVV10."}, {"quantity": "reaction energy", "definition": "The energy of the surface after the step less that of the reactants apart. It's negative where the step releases energy.", "eV": null, "withheld_because": ["The surface after the step isn't the equation's product, since Mg145–C159 and Mg145–C160 formed again as it relaxed."]}, {"quantity": "reaction energy to the lowest product found", "definition": "The same equation's energy, to the lowest product of a separate search over sites and conformers, which a learned potential proposed and DFT relaxed. No path to that product was calculated. This case's series take this value. Its route or site, before it relaxed: with the molecule's Mg brought to an O atom bonded to two Ti, and its C to a Ti atom bonded to five O. In it O139 is bonded to Ti133, Ti115 and Mg145; Mg145 is bonded to O139, O140, O128, C150, C146, C147, C149 and C148; C156 is bonded to H161, C160, C157 and Ti135; C157 is bonded to H162, C158, C156 and Ti135; C158 is bonded to H163, C157, C159 and Ti135; C159 is bonded to H164, C158, C160 and Ti135; C160 is bonded to H165, C156, C159 and Ti135.", "eV": {"r²SCAN+rVV10": -1.4, "HSE06-D3(BJ)": -1.57, "rev-vdW-DF2": -1.19, "RPBE": 0.72}, "agreement": "The slab's 3 methods with dispersion agree on the sign, and span 0.38 eV, or 27% of r²SCAN+rVV10's value. RPBE, without dispersion, has the opposite sign to r²SCAN+rVV10."}], "notes": ["HSE06-D3(BJ)'s exact exchange is on VASP's coarser grid (PRECFOCK = Fast). "], "states": {"about": "All of these are r²SCAN+rVV10's, unless a key names another method. An atom's number is its place in the cell, and a bonded neighbour is any atom within about 1.3 times the sum of the covalent radii, which at a saddle can be a mere contact. Energies count from the surface before the step, with any arriving gas far away. A slab's gap and edges are those of the whole thin slab at its k-points, surface states and underside included, so they aren't the material's own. Where a molecule has no bound empty level, its LUMO is a state of its box. The dipole is the whole cell's, and is positive where its positive end is on top. Bader's charges are from VASP's smooth valence density, in basins that critic2 found, and in tests lay up to 0.23 e from those of our DFT code (about 6% of Si's, and 10% of H's). Bader's charges are left out where their basins were doubtful, and on a slab with covalent bonds between like atoms, where their signs can mislead. Hirshfeld's are on another scale, and are usually several times smaller. ", "in_order": [{"state": "the surface before the step", "is": "a minimum", "lengths_Å": {"O139–Ti133": 1.82}, "bonded_neighbours_Å": {"Ti133": "O109 1.77, O139 1.82, O128 1.97, O127 1.97, O123 2.03", "O139": "Ti133 1.82, Ti115 1.83"}, "bader_charges_e": {"Ti133": 2.27, "O139": -1.03}, "hirshfeld_charges_e": {"O139": -0.44}, "gap_eV": {"r²SCAN+rVV10": 2.89, "HSE06-D3(BJ)": 4.04}, "band_edges_from_the_vacuum_eV": {"r²SCAN+rVV10": {"highest_filled": -7.85, "lowest_empty": -4.97}, "HSE06-D3(BJ)": {"highest_filled": -8.58, "lowest_empty": -4.54}}, "dipole_e_Å": 0.0}, {"state": "the arriving gas", "is": "a molecule of MgC₁₀H₁₀", "lengths_Å": {"Mg145–C156": 2.32, "Mg145–C157": 2.32, "Mg145–C158": 2.32, "Mg145–C159": 2.32, "Mg145–C160": 2.32}, "bonded_neighbours_Å": {"Mg145": "10 C at 2.32 to 2.32", "C156": "H161 1.08, C157 1.42, C160 1.42, Mg145 2.32", "C157": "H162 1.08, C156 1.42, C158 1.42, Mg145 2.32", "C158": "H163 1.08, C159 1.42, C157 1.42, Mg145 2.32", "C159": "H164 1.08, C158 1.42, C160 1.42, Mg145 2.32", "C160": "H165 1.08, C159 1.42, C156 1.42, Mg145 2.32"}, "hirshfeld_charges_e": {"Mg145": 0.47, "C156": -0.1, "C157": -0.1, "C158": -0.1, "C159": -0.1, "C160": -0.1}, "homo_lumo_gap_eV": {"r²SCAN+rVV10": 5.28, "HSE06-D3(BJ)": 5.42}}, {"state": "the adsorbed complex", "is": "a minimum off the path, the lowest that was found with the gas whole and none of the step's bonds parted, which may lie at another site", "energy_eV": -1.27, "lengths_Å": {"Mg145–C156": 2.36, "Mg145–C157": 2.41, "Mg145–C158": 2.41, "Mg145–C159": 2.4, "Mg145–C160": 2.36, "Mg145–O144": 1.98, "C148–Ti138": 2.37}, "bonded_neighbours_Å": {"Ti138": "O114 1.91, O144 1.94, O129 1.95, O132 1.98, O121 1.99, C148 2.37", "O144": "Ti120 1.89, Ti138 1.94, Mg145 1.98", "Mg145": "O144 1.98, C160 2.36, C150 2.36, C156 2.36, C146 2.38, C159 2.40, C157 2.41, C158 2.41", "C148": "H153 1.09, C147 1.43, C149 1.43, Ti138 2.37", "C156": "H161 1.09, C157 1.42, C160 1.42, Mg145 2.36", "C157": "H162 1.08, C158 1.41, C156 1.42, Mg145 2.41", "C158": "H163 1.08, C157 1.41, C159 1.41, Mg145 2.41", "C159": "H164 1.08, C160 1.41, C158 1.41, Mg145 2.40", "C160": "H165 1.08, C159 1.41, C156 1.42, Mg145 2.36"}, "hirshfeld_charges_e": {"O144": -0.45, "Mg145": 0.49, "C148": -0.14, "C156": -0.09, "C157": -0.08, "C158": -0.08, "C159": -0.08, "C160": -0.08}, "gap_eV": {"r²SCAN+rVV10": 0.91, "HSE06-D3(BJ)": 1.66}, "dipole_e_Å": 0.11, "other_bonds_since_the_reactants": "Ti138–C148 and O144–Mg145 formed, and Mg145–C147, Mg145–C148 and Mg145–C149 parted"}, {"state": "the surface after the step", "is": "a minimum", "lengths_Å": {"Mg145–O139": 1.98, "C156–Ti133": 2.37, "Mg145–C156": 3.22, "Mg145–C157": 3.47, "Mg145–C158": 3.02, "Mg145–C159": 2.41, "Mg145–C160": 2.57, "O139–Ti133": 1.93}, "bonded_neighbours_Å": {"Ti133": "O109 1.92, O139 1.93, O128 1.95, O123 1.97, O127 1.98, C156 2.37", "O139": "Ti115 1.87, Ti133 1.93, Mg145 1.98", "Mg145": "O139 1.98, O142 2.00, C150 2.26, C159 2.41, C160 2.57, C146 2.64", "C156": "H161 1.09, C157 1.43, C160 1.44, Ti133 2.37", "C157": "H162 1.08, C158 1.38, C156 1.43", "C158": "H163 1.08, C157 1.38, C159 1.43", "C159": "H164 1.08, C160 1.40, C158 1.43, Mg145 2.41", "C160": "H165 1.08, C159 1.40, C156 1.44, Mg145 2.57"}, "hirshfeld_charges_e": {"O139": -0.44, "Mg145": 0.45, "C156": -0.13, "C157": -0.05, "C158": -0.06, "C159": -0.07, "C160": -0.06}, "gap_eV": {"r²SCAN+rVV10": 0.95, "HSE06-D3(BJ)": 1.71}, "band_edges_from_the_vacuum_eV": {"r²SCAN+rVV10": {"highest_filled": -5.86, "lowest_empty": -4.91}, "HSE06-D3(BJ)": {"highest_filled": -6.27, "lowest_empty": -4.56}}, "dipole_e_Å": 0.05, "other_bonds_since_the_reactants": "Ti138–C149 and O142–Mg145 formed, and Mg145–C147, Mg145–C148 and Mg145–C149 parted"}]}, "structures": {"about": "Positions in Å of the reacting groups and the atoms that hold them, with the vacuum along +z. The slab is periodic in its plane, so two bonded atoms may be printed a cell apart. The minima and saddles are r²SCAN+rVV10's.", "the surface before the step": "O109 1.89 1.97 16.43; Ti115 1.89 3.80 17.39; O123 1.89 -0.93 17.39; O127 0.00 0.52 18.15; O128 3.77 0.52 18.16; Ti133 1.89 1.02 17.93; Ti138 0.00 -4.10 17.93; O139 1.88 2.62 18.80; O142 -1.89 2.62 18.80", "the surface after the step": "O109 1.99 2.05 16.51; Ti115 1.88 3.84 17.35; O123 1.91 -0.83 17.32; O127 -0.03 0.61 17.96; O128 3.81 0.56 18.15; Ti133 1.91 0.98 18.09; Ti138 0.02 6.23 18.14; O139 1.65 2.74 18.85; O142 -1.68 2.63 18.81; Mg145 -0.02 2.82 19.90; C146 -1.34 4.35 21.59; C147 -2.18 5.44 21.27; C148 -1.39 6.45 20.72; C149 -0.06 5.98 20.60; C150 -0.03 4.67 21.19; H151 -1.67 3.45 22.09; H152 -3.25 5.48 21.44; H153 -1.75 7.42 20.39; H154 0.82 6.62 20.55; H155 0.89 4.20 21.54; C156 1.77 0.17 20.32; C157 2.71 0.98 21.03; C158 2.02 1.81 21.89; C159 0.62 1.49 21.80; C160 0.47 0.48 20.85; H161 2.00 -0.81 19.89; H162 3.78 0.99 20.87; H163 2.45 2.57 22.53; H164 -0.15 1.87 22.45; H165 -0.43 -0.08 20.64"}, "notes_on_the_results": {"doubts": ["Off the path, the search met a minimum at -1.45 eV in r²SCAN+rVV10, in which bonds have already changed (Mg145–C156, Mg145–C159 and Mg145–C160 parted). So there may be an easier way, and no value counts from it.", "One of the potential's lowest adsorbed complexes reacted as DFT relaxed it, by this step or another, so there may be a way with no barrier, or a deeper well before the saddle."]}, "run_times": ["search for the step's paths with the learned potential PET-MAD and D3(BJ) (165 atoms): 14,488 s on 16 vCPUs (AMD EPYC).", "first guesses at the step's saddles with the learned potential PET-MAD and D3(BJ) (165 atoms): 795 s on 16 vCPUs (AMD EPYC).", "searches for saddles and their ends with a learned potential, and not DFT, 3 runs (165 atoms): 41 to 539 s each on one shared H100.", "turning groups about their bonds, with no energies: 5 s on 4 vCPUs (AMD EPYC).", "relaxations with a learned potential, and not DFT, 2 runs (165 atoms): 81 to 109 s each on one shared H100.", "checks of the proposed structures with the learned potential PET-MAD and D3(BJ), 2 runs (165 atoms): 30 to 497 s each on 8 vCPUs (AMD EPYC).", "r²SCAN+rVV10 relaxation in VASP, with the learned potential PET-MAD choosing the steps, 9 runs (144 to 165 atoms): 1,249 to 13,203 s each on 32 vCPUs (AMD EPYC, Intel Xeon).", "r²SCAN+rVV10 single point in VASP, after a rough start in RPBE, 8 runs (144 to 165 atoms): 531 to 4,237 s each on 32 vCPUs (AMD EPYC, Intel Xeon).", "r²SCAN+rVV10 relaxation of a molecule in VASP, with the learned potential PET-MAD choosing the steps, 2 runs (21 atoms): 1,641 to 1,974 s each on 8 vCPUs (AMD EPYC).", "r²SCAN+rVV10 single point of a molecule in VASP, after a rough start in RPBE (21 atoms): 213 s on 8 vCPUs (AMD EPYC).", "r²SCAN+rVV10 search for saddles and their ends in VASP, with the learned potential PET-MAD choosing the steps (165 atoms): 86,601 s on 32 vCPUs (AMD EPYC).", "search for the lowest product with the learned potential PET-MAD and D3(BJ) (165 atoms): 966 s on 16 vCPUs (AMD EPYC).", "rev-vdW-DF2 single point in VASP, after a rough start in RPBE, 4 runs (144 to 165 atoms): 502 to 997 s each on 16 vCPUs (AMD EPYC).", "RPBE single point in VASP, after a rough start in RPBE, 4 runs (144 to 165 atoms): 549 to 909 s each on 16 vCPUs (AMD EPYC, Intel Xeon).", "HSE06-D3(BJ) single point in VASP, after a rough start in RPBE, 4 runs (144 to 165 atoms): 2,708 to 3,760 s each on 32 vCPUs (AMD EPYC, Intel Xeon).", "rev-vdW-DF2 single point of a molecule in VASP, after a rough start in RPBE (21 atoms): 155 s on 8 vCPUs (Intel Xeon).", "RPBE single point of a molecule in VASP, after a rough start in RPBE (21 atoms): 50 s on 8 vCPUs (AMD EPYC).", "HSE06-D3(BJ) single point of a molecule in VASP, after a rough start in RPBE (21 atoms): 111 s on 8 vCPUs (Intel Xeon).", "r²SCAN+rVV10 force constants by finite differences in VASP, 3 runs (144 to 165 atoms): 7,213 to 16,990 s each on 32 vCPUs (AMD EPYC, Intel Xeon).", "r²SCAN+rVV10 force constants by finite differences in VASP (21 atoms): 4,976 s on 8 vCPUs (Intel Xeon)."]}